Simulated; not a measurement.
{"reaction": "SiCl4 + H2O → SiCl3(OH) + HCl", "what": "Exchange of Cl in silicon tetrachloride with H2O, in the gas", "ligands": {"OH": "hydroxo"}, "about": "Each species is calculated as one uncharged molecule in vacuum, in its lowest form found, whatever its form in a real solid, liquid or vapour. Molecules are chosen to fill series, and some have never been made.", "series": ["Exchange of Cl in MCl4 with H2O, in the gas", "Exchange of X in SiCl3X with H2O, in the gas", "Exchange of X in SiX4 with H2O, in the gas", "Exchange of Cl in SiCl3Z with H2O, in the gas", "Exchange of Cl in SiClZ3 with H2O, in the gas", "Exchange of Cl in SiCl4 with a co-reactant, in the gas"], "method": {"program": "Our DFT code, in Gaussian basis sets, with all electrons and scalar relativity (X2C).", "structures": "Shapes, conformers and spins were searched with the learned potential OrbMol-v2. The lowest few of each spin were then relaxed in PBE0-D3(BJ), which also gave the harmonic vibrations. That used x2c-TZVPPall on C and H, and the energies' basis on other atoms.", "energies": "Single points on those structures, each with a search for lower electronic states, in x2c-TZVPPall (quadruple zeta from K on) with added diffuse functions, and with no counterpoise correction. Open shells are unrestricted, and so is a singlet where that lowers it. Each species has the spin that is lowest in ωB97M-V, which is the main method. ωB97M(2) is a double hybrid.", "CCSD(T)": "On restricted Hartree–Fock orbitals, in x2c-TZVPPall, plus MP2's change on going to x2c-QZVPPall with added diffuse functions. Hf to Hg instead have cc-pwCVTZ-PP and cc-pwCVQZ-PP, with core potentials. The valence is correlated, with any shells just under it, and the rest is frozen. It isn't extrapolated to a complete basis.", "ωB97M-V in PySCF": "A repeat in a second code, PySCF, on the same structures, in def2-TZVPPD, which has core potentials beyond Kr and otherwise no relativity.", "thermal_terms": "An ideal gas at 1 bar, of rigid rotors with PBE0-D3(BJ)'s unscaled harmonic vibrations. The entropy of modes under about 100 cm⁻¹ is damped by Grimme's formula. Only one conformer counts, so entropies and free energies of floppy molecules are rough. All the methods share these terms, and the spin–orbit shift.", "charges_and_bond_orders": "Intrinsic charges and spin populations come from our DFT code's own form of intrinsic atomic orbitals, and bond orders are Wiberg–Mayer indices in similar orbitals.", "spin_orbit_coupling": "Only degenerate radicals' first-order lowering is counted, from their PBE0 orbitals, or for a free atom from our DFT code's built-in PBE atom."}, "check_against_measurements": "On 30 measured exchange enthalpies (nearly all the mean, per ligand, of replacing all of a centre's halides, methyls or hydrides with HF or water), ωB97M-V is off by a mean of 5 kJ/mol (11%), and passes the marks that were set beforehand. Its changes between like molecules are 19% off, and 58 of the 58 clear ones have the right sign. The other methods' mean errors are PBE0-D3(BJ) 15% on 32, r²SCAN-D4 10% on 32, ωB97M(2) 9.7%, CCSD(T) 7.6%. Cases that the two ωB97M functionals were probably fitted to don't count for those.", "check_of_the_search": "Of 139 random reactions that were searched again, with 2.5 times the effort and other random starts, 0 of 263 species and 2 of 32 saddles came out over 4 kJ/mol lower. The largest fall in a barrier was 41 kJ/mol (13%). The reaction enthalpies moved by a mean of 0.1 kJ/mol (0.04%). That leaves out 1 whose repeat hadn't ended.", "products_less_reactants": {"enthalpy_at_298_K_kJ_per_mol": {"ωB97M-V": -20.3, "PBE0-D3(BJ)": -14.8, "r²SCAN-D4": -21.3, "ωB97M(2)": -21.2, "CCSD(T)": -22.4, "ωB97M-V in PySCF": -21.0}, "agreement": "The 6 values agree on its sign. They span 8 kJ/mol, or 38% of ωB97M-V's.", "its_parts_kJ_per_mol": {"ωB97M-V electronic energy": -13.7, "spin–orbit shift": 0.0, "PBE0-D3(BJ) zero-point energy": -6.1, "heating to 298 K": -0.5}, "PBE0-D3(BJ)_entropy_at_298_K_J_per_mol_K": 18, "ωB97M-V_Gibbs_energy_at_1_bar_kJ_per_mol": {"298 K": -26, "500 K": -30, "700 K": -34}, "D3(BJ)_dispersion's_part_of_PBE0's_value_kJ_per_mol": 2.5}, "barrier": {"path": "One step, in the reactant's spin, in which one molecule of the co-reactant binds to the centre, and passes a hydrogen to the leaving ligand's donor atom. No other mechanism was searched, and one may be faster. Any complex of the two reactants isn't calculated here. Where a Lewis acid meets a base such as NH3 or H2O, the barrier from their complex can be higher by 100 kJ/mol or more.", "search": "It's the lowest found in 16 tries with the learned potential OrbMol-v2, refined in PBE0-D3(BJ). It was followed downhill to both sides in PBE0-D3(BJ) too.", "check_against_measurements": "This kind of step is unchecked, as the check had no such case. A check on 9 measured activation energies (of β-hydride elimination from alkyls of B, Al and Ga, and of the decay of SiH4, Si2H6 and GeH4) missed its marks, as only 5 gave a saddle in PBE0. With ωB97M-V added for such saddles, 9 of the same cases give one, and ωB97M-V is off by a mean of 10 kJ/mol (6.3%), and most on Si2H6, whose saddle lies under its products. Its changes between like molecules are 83% off, and too few are clear for a verdict.", "from_the_separate_reactants_to_the_saddle_without_tunnelling": {"enthalpy_at_298_K_kJ_per_mol": {"ωB97M-V": 86.3, "PBE0-D3(BJ)": 81.1, "r²SCAN-D4": 76.5, "ωB97M(2)": 93.2, "CCSD(T)": 95.9, "ωB97M-V in PySCF": 86.1}, "agreement": "The 6 values agree on its sign. They span 19 kJ/mol, or 23% of ωB97M-V's.", "its_parts_kJ_per_mol": {"ωB97M-V electronic energy": 92.3, "spin–orbit shift": 0.0, "PBE0-D3(BJ) zero-point energy": -0.3, "heating to 298 K": -5.7}, "PBE0-D3(BJ)_entropy_at_298_K_J_per_mol_K": -135, "ωB97M-V_Gibbs_energy_at_1_bar_kJ_per_mol": {"298 K": 126, "500 K": 154, "700 K": 182}, "D3(BJ)_dispersion's_part_of_PBE0's_value_kJ_per_mol": -8.1}, "saddle_in_PBE0-D3(BJ)": {"imaginary_wavenumber_cm⁻¹": 385, "breaking": [{"bond": "O–H", "length_Å": 1.094, "order": 0.5}, {"bond": "Si–Cl", "length_Å": 2.554, "order": 0.34}], "forming": [{"bond": "Cl–H", "length_Å": 1.675, "order": 0.34}, {"bond": "Si–O", "length_Å": 1.758, "order": 0.55}], "moving_hydrogen's_intrinsic_charge_e": 0.36, "centre's_intrinsic_charge_e": 1.24, "atoms_Å": "Si 0.000 0.000 0.000; Cl 0.855 -1.357 -1.236; Cl 0.842 1.759 -0.744; Cl -0.556 -1.937 1.570; Cl -1.973 0.378 -0.187; O 0.704 0.281 1.586; H 0.454 -0.684 2.036; H 1.557 0.727 1.655"}}, "rates": {"method": "Transition-state theory for this one path, with no tunnelling or recrossing, for a free precursor molecule in 100 Pa of the co-reactant. It's capped where the step or its reverse would outrun the collisions of hard spheres 5 Å across. Where the two bind by over about 90 kJ/mol, most of the precursor can be held as their complex, and reacts more slowly than this. It's the forward rate alone, in the high-pressure limit, so a small molecule at a reactor's pressure can be far slower, and a surface far faster. The rates aren't checked against measurements, and an error of 10 kJ/mol changes one 8-fold at 300 °C. The methods share their entropies, whose error can be tenfold too, and isn't in the spread.", "200 °C": {"log10_of_the_rate_per_s": {"ωB97M-V": -6.6, "PBE0-D3(BJ)": -6.1, "r²SCAN-D4": -5.6, "ωB97M(2)": -7.4, "CCSD(T)": -7.7}, "spread_across_methods_in_powers_of_ten": 2.1, "in_ωB97M-V": {"set_by": "the saddle", "ΔH_kJ_per_mol": 86, "log10_of_the_prefactor_of_exp(−ΔH/RT)_per_s": 2.9}}, "300 °C": {"log10_of_the_rate_per_s": {"ωB97M-V": -4.9, "PBE0-D3(BJ)": -4.4, "r²SCAN-D4": -4.0, "ωB97M(2)": -5.6, "CCSD(T)": -5.8}, "spread_across_methods_in_powers_of_ten": 1.8, "in_ωB97M-V": {"set_by": "the saddle", "ΔH_kJ_per_mol": 87, "log10_of_the_prefactor_of_exp(−ΔH/RT)_per_s": 3.0}}, "400 °C": {"log10_of_the_rate_per_s": {"ωB97M-V": -3.7, "PBE0-D3(BJ)": -3.3, "r²SCAN-D4": -2.9, "ωB97M(2)": -4.2, "CCSD(T)": -4.4}, "spread_across_methods_in_powers_of_ten": 1.5, "in_ωB97M-V": {"set_by": "the saddle", "ΔH_kJ_per_mol": 87, "log10_of_the_prefactor_of_exp(−ΔH/RT)_per_s": 3.1}}}, "species": [{"species": "SiCl4", "name": "silicon tetrachloride", "formula": "Cl4Si", "spin": "singlet", "starts_relaxed": {"by the learned potential": 16, "by DFT, until clearly higher": 3}, "in_PBE0-D3(BJ)": {"bonds_to_the_centre": [{"ligand": "Cl", "count": 4, "distances_Å": {"Si–Cl": 2.022}, "bond_order": 0.91, "relaxed_force_constant_N_per_m": 307, "ligand's_intrinsic_charge_e": -0.28}], "angles_degrees": {"Cl–Si–Cl": [109, 110]}, "centre's_charge_e": {"intrinsic": 1.13, "Bader": 2.96}, "dipole_moment_D": 0.0, "highest_filled_level_eV": -9.56, "orbital_gap_eV": 8.68, "zero_point_energy_kJ_per_mol": 19.2, "entropy_at_298_K_J_per_mol_K": 332, "strongest_harmonic_infrared_bands_[cm⁻¹,km/mol]": [[216, 16], [619, 517]], "atoms_Å": "Si 0.000 0.000 0.000; Cl 1.470 -1.113 -0.829; Cl 0.622 1.916 0.169; Cl -0.445 -0.730 1.832; Cl -1.647 -0.074 -1.170"}}, {"species": "H2O", "name": "water", "formula": "H2O", "smiles": "O", "spin": "singlet"}, {"species": "SiCl3(OH)", "name": "trichloro(hydroxy)silane", "formula": "HCl3OSi", "spin": "singlet", "starts_relaxed": {"by the learned potential": 24, "by DFT, until clearly higher": 3}, "in_PBE0-D3(BJ)": {"bonds_to_the_centre": [{"ligand": "Cl", "count": 2, "distances_Å": {"Si–Cl": 2.031}, "bond_order": 0.89, "relaxed_force_constant_N_per_m": 295, "ligand's_intrinsic_charge_e": -0.31}, {"ligand": "Cl", "count": 1, "distances_Å": {"Si–Cl": 2.017}, "bond_order": 0.92, "relaxed_force_constant_N_per_m": 316, "ligand's_intrinsic_charge_e": -0.29}, {"ligand": "OH", "count": 1, "distances_Å": {"Si–O": 1.616}, "bond_order": 0.81, "relaxed_force_constant_N_per_m": 520, "ligand's_intrinsic_charge_e": -0.42}], "angles_degrees": {"Cl–Si–Cl": [108, 110], "Cl–Si–O": [107, 111]}, "centre's_charge_e": {"intrinsic": 1.33, "Bader": 3.06}, "dipole_moment_D": 1.58, "highest_filled_level_eV": -9.34, "orbital_gap_eV": 8.69, "zero_point_energy_kJ_per_mol": 51.9, "entropy_at_298_K_J_per_mol_K": 352, "strongest_harmonic_infrared_bands_[cm⁻¹,km/mol]": [[287, 39], [611, 393], [828, 275], [963, 74], [3924, 135]], "atoms_Å": "Si 0.000 0.000 0.000; Cl 0.314 -1.390 -1.447; Cl -0.054 1.843 -0.818; Cl -1.779 -0.417 0.887; O 1.205 0.009 1.077; H 1.383 -0.793 1.570"}}, {"species": "HCl", "name": "hydrogen chloride", "formula": "HCl", "smiles": "Cl", "spin": "singlet"}], "run_times": ["search over shapes, conformers and spins, with the learned potential OrbMol-v2, 4 runs (2 to 6 atoms): 9 to 21 s each on 4 vCPUs (AMD EPYC, Intel Xeon).", "PBE0-D3(BJ) relaxations and vibrations, in our DFT code, 4 runs (2 to 6 atoms): 4 to 112 s each on 4 vCPUs (AMD EPYC).", "single points in four functionals, with PBE0's charges and bond orders, in our DFT code, 5 runs (2 to 8 atoms): 8 to 35 s each on 4 vCPUs (AMD EPYC).", "CCSD(T) in a triple-zeta basis, and MP2 in a quadruple-zeta one, in our DFT code, 2 runs (5 to 6 atoms): 13 to 15 s each on 8 vCPUs (AMD EPYC).", "CCSD(T) in a triple-zeta basis, and MP2 in a quadruple-zeta one, in our DFT code, 2 runs (2 to 3 atoms): 3 s each on 4 vCPUs (AMD EPYC).", "search for the saddle point, with the learned potential OrbMol-v2 (8 atoms): 65 s on 4 vCPUs (AMD EPYC).", "PBE0-D3(BJ) saddle search and vibrations, in our DFT code (8 atoms): 282 s on 4 vCPUs (AMD EPYC).", "CCSD(T) in a triple-zeta basis, and MP2 in a quadruple-zeta one, in our DFT code (8 atoms): 31 s on 16 vCPUs (AMD EPYC)."]}